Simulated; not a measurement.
{"formula": "LaTa3O9", "space_group": "Pnma", "property": "band gap under pressure", "method": {"name": "r²SCAN, from cells of slightly less and more volume with the shape and atoms relaxed, at 0 K", "program": "dft", "known_error": "In our tests of r²SCAN on nine mostly stiff crystals without moments, the gap's dE/d ln V was on average 1.0 eV from the measured one and its dE/dP 7 meV per GPa, though a soft crystal's error per GPa can be many times that."}, "notes": ["The slopes leave out spin–orbit coupling, which can change them.", "The remaining notes are on the crystal's structure and ground state.", "In a wide-gap oxide of Ti, V, Nb, Ta, Mo or W, the gap in r²SCAN is typically 0 to 15% below the measured edge of absorption, by our tests."], "caution": "Some of these results are doubtful; see the notes after them.", "structure": {"cell": {"a": 6.589, "b": 7.685, "c": 12.528}, "sites": [["La", "4c", 0.0486, 0.25, 0.5231], ["Ta", "4a", 0, 0, 0], ["Ta", "8d", 0.2188, 0.0022, 0.2836], ["O", "4c", 0.1918, 0.25, 0.3186], ["O", "4c", 0.2938, 0.25, 0.7959], ["O", "4c", 0.4364, 0.25, 0.5204], ["O", "8d", 0.0271, 0.0327, 0.1565], ["O", "8d", 0.0899, 0.017, 0.6657], ["O", "8d", 0.2165, 0.5278, 0.4568]], "relaxed_in": "r²SCAN", "starting_structure": "a measured one from the Crystallography Open Database"}, "values": {"gap_slope_with_pressure_meV_per_GPa": null, "gap_slope_with_log_volume_eV": null, "least_direct_gap_slope_with_log_volume_eV": -2.07, "hydrostatic_bulk_modulus_GPa": 187}, "ground_state": {"method": "r²SCAN", "program": "dft", "energy_above_hull_meV_per_atom": 0, "band_gap_eV": 3.3, "band_gap_with_spin_orbit_eV": 3.27, "magnetic_order": "none"}, "notes_on_the_results": {"notes": ["With 2% less and more volume (steps of 0.02 in ln V), and the shape and atoms relaxed, the pressure changes by +3.89 and −3.57 GPa, which is a bulk modulus of 187 GPa. Each 1% of volume changes a by 0.22%, b by 0.32% and c by 0.46%.", "The r²SCAN gap changes by +54 meV when squeezed and by −44 meV when stretched. Those make no single slope. The squeezed side alone gives a dE/d ln V of −2.69 eV and the stretched side −2.22, and neither counts as a result.", "The least direct gap changes by +45 meV when squeezed and by −38 meV when stretched, so its dE/d ln V is −2.07 eV and its dE/dP is 11.1 meV per GPa."]}, "run_times": {"this_property": ["r²SCAN relaxation in a fixed cell, 8 runs (52 atoms, 72 k-points): from 43 s (3 steps) to 69 s (5 steps) on 16 vCPUs (AMD EPYC), summing to 7.9 min.", "r²SCAN single point with band energies, 3 runs (52 atoms, 18 k-points, bands at 34 k-points): 27 to 39 s each on 16 vCPUs (AMD EPYC), summing to 94 s.", "Together these used 2.5 vCPU-hours."]}}